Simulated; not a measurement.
{"formula": "Mg2CdSe3", "space_group": "Cc", "property": "lattice thermal conductivity", "of": {"temperature_K": 600}, "method": {"name": "the phonons' Boltzmann equation with three-phonon, four-phonon and isotope scattering, and wave-like tunnelling between branches, on forces from r²SCAN+rVV10", "program": "The DFT code, phono3py 4.13 and FourPhonon 1.3, with our own scripts for the force constants", "known_error": "In our tests near 300 K, some in PBEsol, crystals that were too anharmonic for this method or had imaginary modes came out at 0.3 to 4 times the measured value."}, "notes": ["Mg and Cd are ordered here on sites with like surroundings, over which a real sample may mix them at random. The conductivity is the ordered model's. Scattering by disorder is left out, so the disordered alloy's may be several times lower, above all where it mixes unlike masses.", "This cell is nearly made up of copies of a smaller one, whose branches it folds together, so tunnelling's share isn't settled. In our test, on structures that a learned potential relaxed and with its forces, practically pure MgO, Si and AlN in cells of 16 to 64 atoms got 11 to 25% less conductivity than in their own cells, and up to 22% of it counted as tunnelling, against under 1%.", "An element's sites are numbered in the order in which the structure lists them.", "Wavevectors q are in the reciprocal axes of the conventional cell. After ≡ comes the shortest equivalent one.", "The remaining notes are on the crystal's structure and ground state.", "The gap in r²SCAN+rVV10 is typically 20 to 30% too narrow, by our tests."], "caution": "Some of these results are doubtful; see the notes after them.", "structure": {"cell": {"a": 7.327, "b": 12.691, "c": 7.33, "beta": 109.48}, "sites": [["Mg", "4a", 0, 0.0828, 0], ["Mg", "4a", 0.0017, 0.2488, 0.5], ["Cd", "4a", 0.0019, 0.415, 0.001], ["Se", "4a", 0.3707, 0.0874, 0.1184], ["Se", "4a", 0.373, 0.2552, 0.6287], ["Se", "4a", 0.385, 0.4168, 0.129]], "relaxed_in": "r²SCAN+rVV10", "starting_structure": "a calculated one from the Alexandria database"}, "values": {"conductivity_W_per_m_K": null}, "ground_state": {"method": "r²SCAN+rVV10", "program": "dft", "energy_above_hull_meV_per_atom": 17, "magnetic_order": "none"}, "notes_on_the_results": {"notes": ["The conductivity isn't settled, since in displacements as large as thermal motion's at 600 K the cubic forces are 32.0% of the harmonic ones, and we trust force constants of the lattice at rest only up to 30%. Its phonons' widths are on average 2.9% of their frequencies. The fitted force constants give no imaginary phonon.", "The solution itself came to 2.38 W/(m K), as a mean over directions. That and the figures below may be far off, and count as no values. In our tests, crystals that were too anharmonic mostly came out at 0.4 to 0.9 times their measured conductivities, but CuI at 4 times. The force constants were fitted to the forces in 142 randomly displaced supercells, with Born charges found by perturbation theory with r²SCAN.", "By direction, the solution came to 2.52 W/(m K) along a, 2.25 along b and 2.47 along c, and its principal values are 2.25, 2.29 and 2.60. The lowest lies along b.", "The heat capacity is 1.52 MJ/(m³ K). In displacements as large as classical thermal motion's, the cubic forces are 32% of the harmonic ones. The strongest bonds set that figure, which says little of a loosely held atom. Over all the modes, most of which carry little heat, the phonons' widths are on average 2.9% of their frequencies, and would be 1.3% without four-phonon scattering. Four-phonon collisions make 26% of the scattering of those that carry the heat.", "Half of the heat is carried by phonons below 30 cm⁻¹, and nine tenths below 92, in a spectrum that reaches 326 and whose widest gap runs from 188 to 272. Half is carried by free paths of over 52 nm, in modes that hold 0.58% of the heat capacity. Half is carried by phonons that are faster than 2.1 km/s, and half by those that live longer than 23 ps. These medians follow whichever modes still carry the heat, so more scattering can raise them.", "By frequency, in steps of 20 cm⁻¹ from zero, the shares of the heat are 23, 48, 10, 6, 5 and 3%, with 5% above 120. By branch, counted from the lowest at each wavevector, the first 6 carry 29, 29, 18, 3, 2 and 1%, and the other 30 together 19%.", "These are the 8 modes with the largest shares of the heat on this mesh of 810 wavevectors, each with its number of equivalent wavevectors, its frequency, speed and lifetime, and their joint share: branch 3 at q = (0, 1/5, 0), ×2, 22 cm⁻¹, 4.2 km/s, 61 ps, 2.9%; branch 3 at q = (1/9, 0, 0), ×2, 25 cm⁻¹, 4.6 km/s, 45 ps, 2.4%; branch 3 at q = (1/9, 1/5, 0), ×4, 31 cm⁻¹, 4.0 km/s, 34 ps, 2.4%; branch 1 at q = (0, 1/5, 1/9), ×4, 13 cm⁻¹, 2.4 km/s, 81 ps, 2.2%; branch 3 at q = (0, 0, 1/9), ×2, 25 cm⁻¹, 4.4 km/s, 44 ps, 2.2%; branch 3 at q = (0, 1/5, 1/9), ×4, 31 cm⁻¹, 3.9 km/s, 32 ps, 2.1%; branch 2 at q = (0, 1/5, 1/9), ×4, 18 cm⁻¹, 2.5 km/s, 69 ps, 2.0%; branch 2 at q = (0, 1/5, 0), ×2, 14 cm⁻¹, 2.6 km/s, 100 ps, 1.9%. The modes nearest Γ also stand for the longer waves that the mesh misses, so their shares, and those of the lowest frequencies, depend on the mesh. The four-phonon rates are sampled at random, so the lifetime and share of a mode that is scattered mostly that way can be far off.", "It would be 40% higher without four-phonon scattering, 1% higher with one isotope of each element, and 1% lower by relaxation times, which treat every collision as resisting the flow. Tunnelling between modes gives 7% of it, or 0.17 W/(m K), which is left out of the shares of the heat above. Our own correction for the longest sound waves, which phono3py's mesh samples poorly, gives 13% of the conductivity. In grains of 100 nm, whose walls scatter every phonon, it is 1.53 W/(m K), or 64% as much. Of the heat in those grains, tunnelling aside, half is carried below 36 cm⁻¹ and nine tenths below 109, and the lowest three branches carry 62%. With the bulk crystal's tunnelling, the conductivity within such a grain is 1.60 W/(m K) along a, 1.41 along b and 1.62 along c. Tunnelling isn't calculated again for the mean values without four-phonon scattering, with one isotope of each element and in grains, but is held at 0.17 W/(m K).", "By the fitted force constants, the lowest optical mode at Γ is 42 cm⁻¹, moving the atoms mostly along a, with 50% of its kinetic energy on Cd and 44% on Se (24% on Se3 and 11% on Se2); and the lowest mode of the waves that double the cell, at the zone-boundary point q = (1, 0, 0) ≡ (0, 1, 0), is 33 cm⁻¹, with 51% of its kinetic energy on Cd and 45% on Se (29% on Se1 and 15% on Se3). Under 40 cm⁻¹ the fit can be off by tens of cm⁻¹, and can hide a weak instability.", "A separate calculation of its harmonic spectrum, by frozen waves, found no imaginary mode at its own wavevectors."]}, "run_times": {"this_property": ["Drawing of randomly displaced supercells: 1 s on 4 vCPUs (Intel Xeon).", "r²SCAN+rVV10 single point, 57 runs: from 8 s (36 atoms, 2×2×2 k-mesh) to 89 s (48 atoms, 2×2×2 k-mesh) on 16 vCPUs, summing to 24 min.", "r²SCAN+rVV10 single point, 83 runs: from 19 s (36 atoms, 6 k-points) to 5.3 min (60 atoms, 6 k-points) on 4 vCPUs, summing to 94 min.", "r²SCAN+rVV10 single point, 6 runs (60 atoms): from 3 s (2×2×2 k-mesh) to 4 s (9 k-points) on one H100 GPU, summing to 20 s.", "r²SCAN DFPT permittivity and Born charges with their ground state (12 atoms, 60 k-points, further k-points of its own for the field's response): 6.3 min on 4 vCPUs (Intel Xeon Platinum 8259CL).", "phono3py and FourPhonon, phonon Boltzmann transport with three-phonon scattering and randomly sampled four-phonon processes, after a fit of force constants to given forces (12 atoms, 810 three-phonon q-points): 8.2 min on 16 vCPUs (AMD EPYC).", "Together these used 15 vCPU-hours and 20 s of an H100."]}}